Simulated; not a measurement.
{"material": "amorphous Lu₂O₃ on InGaSb₂", "family": "amorphous insulators on silicon, germanium and other cubic channels", "design": {"channel": "InGaSb2", "host": "Lu", "guest": null, "share": 0.5, "nitrogen": 0}, "what": "one periodic stack of amorphous Lu₂O₃ and InGaSb₂(001), with two interfaces", "formula": "Ga24In24Lu64O108Sb40", "method": "A stack is periodic, with two abrupt interfaces on InGaSb₂(001), and has no native oxide, interlayer, hydrogen or fixed charge. Both of the channel's faces end in Ga and In. The insulator has just enough extra anions to take the electrons of the faces' cut bonds. The channel is an unstrained, ordered cell of eight atoms, and not a random alloy. The insulator was melted and quenched between the faces by the learned potential PET-MAD, with every mass set to 25 u, under restraints that keep the channel whole, its back bonds free of anions, the anions apart and the film unpolarised. Then r²SCAN relaxed it for up to about eight steps at one k-point, with the channel's inner planes held, and lined up the two sides by the potentials at their atoms. The insulator's edges are medians over 6 cells of the glass alone, which PET-MAD quenched and r²SCAN relaxed. They are from PBE0 with 1/ε∞ of exact exchange, in one snapshot of PET-MAD's zero-point and 300 K vibrations. The channel's edges are HSE06's at r²SCAN's lattice, with the valence edge raised as spin–orbit coupling raises r²SCAN's. The code is our DFT code, but for the channel's lattice and spin–orbit shift and the glass's ε∞, which are VASP's.", "check_against_measurements": {"summary": "This method failed its check, against internal photoemission from one group on 12 channels and photoemission from seven groups on silicon. Between channels, a change in the insulator's conduction edge over the channel's valence edge was 0.68 eV off (root mean square), where 0.5 was allowed and predicting no change gives 0.70. A change of insulator was 0.69 eV off for electrons, against 0.64, and 0.87 for holes, against 0.92. Without silica, both were about twice as far off as predicting no change. Against internal photoemission, the conduction edges of insulators other than silica lay 0.5 eV too low on silicon, on average, and 0.5 eV too high on germanium. Barriers for holes were 0.7 eV too high on average, and Al₂O₃'s and HfO₂'s on silicon 0.9 to 2.3 eV too high. Nine of the alloy channels weren't compared, SiGe among them. The channel's gap, which the barrier for electrons subtracts, is unchecked, as are the density, the permittivity and the bonds.", "properties": {}}, "caveats": ["The potential feels no long-range field, and it sets where the ions near the interface end up, and so the interface's dipole. Melting eight pairs again in r²SCAN moved their mean barriers by up to 0.7 eV, and the standard errors leave that out.", "A stack has a gap if r²SCAN gives it over 0.3 eV at its one k-point. The others are averaged in, and the mean is unsound if they are the majority.", "By our own rule, a cell is partly crystallised if its cations' strongest Bragg peak is over half a perfect crystal's. Glassy ones have 0.15 to 0.4 of it, and some lie between.", "The hybrid's gaps of these glasses can miss those of real films by about 2 eV either way. Silica's is 9.9 eV against a measured 8.9 (Afanas'ev and Stesmans, 2000)."], "caution": "Some of these results are doubtful; see the notes after them.", "this_stack": {"electron_barrier_ev": 2.811, "hole_barrier_ev": 2.563, "r2scan_gap_at_one_k_point_ev": 0.15}, "mean_of_all_stacks": {"electron_barrier_ev": 2.675, "hole_barrier_ev": 2.699, "percent_with_a_gap": 90.0}, "partly_crystallised": false, "strongest_bragg_peak_of_the_cations": 0.184, "mean_atom_of_the_channel_faces": {"bonds_to_insulator_anions": 2.125, "bonds_to_insulator_cations": 0.0, "bonds_along_the_face": 0.125, "share_with_under_four_bonds": 0.0}, "largest_force_left_ev_angstrom": 0.052, "quench_ps": 13.8, "structure_from_learned_potential": {"lattice_angstrom": [[12.697, 0.0, 0.0], [0.0, 12.697, 0.0], [0.0, 0.0, 32.945]], "sites_fractional": [["Ga", 0.9781, 0.9452, 0.4822], ["In", 0.2519, 0.173, 0.4905], ["Ga", 0.0115, 0.513, 0.4673], ["In", 0.1778, 0.6154, 0.4951], ["Ga", 0.5378, 0.0249, 0.4708], ["In", 0.7455, 0.2249, 0.4829], ["Ga", 0.5495, 0.526, 0.4764], ["In", 0.7547, 0.7593, 0.4777], ["Sb", 0.1274, 0.3497, 0.4393], ["Sb", 0.3855, 0.1166, 0.4266], ["Sb", 0.1292, 0.8471, 0.4403], ["Sb", 0.3787, 0.6223, 0.4418], ["Sb", 0.6283, 0.3672, 0.4336], ["Sb", 0.897, 0.1162, 0.4371], ["Sb", 0.6215, 0.8733, 0.4281], ["Sb", 0.8853, 0.6354, 0.4263], ["Ga", 0.0017, 0.2487, 0.3872], ["In", 0.2368, 0.9862, 0.3864], ["Ga", 0.0089, 0.7591, 0.384], ["In", 0.2509, 0.4938, 0.3897], ["Ga", 0.5007, 0.2552, 0.3848], ["In", 0.7583, 0.0065, 0.3856], ["Ga", 0.4902, 0.7455, 0.3876], ["In", 0.7505, 0.4998, 0.3847], ["Sb", 0.1164, 0.125, 0.3372], ["Sb", 0.3836, 0.375, 0.3372], ["Sb", 0.1164, 0.625, 0.3372], ["Sb", 0.3836, 0.875, 0.3372], ["Sb", 0.6164, 0.125, 0.3372], ["Sb", 0.8836, 0.375, 0.3372], ["Sb", 0.6164, 0.625, 0.3372], ["Sb", 0.8836, 0.875, 0.3372], ["Ga", 0.0, 0.0, 0.2891], ["In", 0.25, 0.25, 0.2891], ["Ga", 0.0, 0.5, 0.2891], ["In", 0.25, 0.75, 0.2891], ["Ga", 0.5, 0.0, 0.2891], ["In", 0.75, 0.25, 0.2891], ["Ga", 0.5, 0.5, 0.2891], ["In", 0.75, 0.75, 0.2891], ["Sb", 0.1164, 0.375, 0.2409], ["Sb", 0.3836, 0.125, 0.2409], ["Sb", 0.1164, 0.875, 0.2409], ["Sb", 0.3836, 0.625, 0.2409], ["Sb", 0.6164, 0.375, 0.2409], ["Sb", 0.8836, 0.125, 0.2409], ["Sb", 0.6164, 0.875, 0.2409], ["Sb", 0.8836, 0.625, 0.2409], ["Ga", 0.0, 0.25, 0.1927], ["In", 0.25, 0.0, 0.1927], ["Ga", 0.0, 0.75, 0.1927], ["In", 0.25, 0.5, 0.1927], ["Ga", 0.5, 0.25, 0.1927], ["In", 0.75, 0.0, 0.1927], ["Ga", 0.5, 0.75, 0.1927], ["In", 0.75, 0.5, 0.1927], ["Sb", 0.1164, 0.125, 0.1445], ["Sb", 0.3836, 0.375, 0.1445], ["Sb", 0.1164, 0.625, 0.1445], ["Sb", 0.3836, 0.875, 0.1445], ["Sb", 0.6164, 0.125, 0.1445], ["Sb", 0.8836, 0.375, 0.1445], ["Sb", 0.6164, 0.625, 0.1445], ["Sb", 0.8836, 0.875, 0.1445], ["Ga", 0.9921, 0.0098, 0.0941], ["In", 0.2557, 0.2394, 0.0977], ["Ga", 0.9919, 0.5066, 0.0978], ["In", 0.2506, 0.7496, 0.0947], ["Ga", 0.4984, 0.0027, 0.097], ["In", 0.7552, 0.2465, 0.093], ["Ga", 0.5105, 0.4966, 0.0941], ["In", 0.7548, 0.7496, 0.0922], ["Sb", 0.1101, 0.3689, 0.0575], ["Sb", 0.3802, 0.1147, 0.0457], ["Sb", 0.1222, 0.8869, 0.0468], ["Sb", 0.3996, 0.6369, 0.047], ["Sb", 0.6369, 0.3847, 0.0432], ["Sb", 0.8725, 0.1152, 0.0388], ["Sb", 0.629, 0.9071, 0.0451], ["Sb", 0.8967, 0.627, 0.0416], ["Ga", 0.993, 0.2629, 0.0041], ["In", 0.2768, 0.967, 0.9915], ["Ga", 0.0158, 0.774, 0.9941], ["In", 0.2808, 0.4638, 0.0216], ["Ga", 0.4897, 0.2636, 0.0082], ["In", 0.6677, 0.0703, 0.9771], ["Ga", 0.5069, 0.7861, 0.0007], ["In", 0.8021, 0.4877, 0.9828], ["O", 0.6948, 0.4678, 0.9325], ["O", 0.2364, 0.5052, 0.5421], ["Lu", 0.2682, 0.0528, 0.5973], ["O", 0.2517, 0.4062, 0.8738], ["O", 0.3889, 0.3609, 0.9934], ["O", 0.8575, 0.068, 0.5861], ["Lu", 0.1149, 0.8455, 0.5758], ["O", 0.5793, 0.6837, 0.6874], ["Lu", 0.887, 0.6315, 0.5573], ["O", 0.9934, 0.0719, 0.794], ["O", 0.4021, 0.4083, 0.5959], ["Lu", 0.485, 0.9292, 0.8072], ["Lu", 0.7637, 0.2062, 0.593], ["O", 0.565, 0.8796, 0.7504], ["O", 0.0038, 0.3611, 0.8807], ["Lu", 0.8999, 0.2378, 0.9177], ["Lu", 0.674, 0.8076, 0.6604], ["O", 0.3418, 0.3834, 0.7791], ["O", 0.679, 0.5427, 0.8498], ["O", 0.7814, 0.3228, 0.8773], ["O", 0.7618, 0.1761, 0.9445], ["O", 0.529, 0.7101, 0.8759], ["Lu", 0.1726, 0.8679, 0.8951], ["O", 0.5622, 0.3367, 0.8079], ["Lu", 0.3917, 0.3678, 0.8414], ["Lu", 0.4569, 0.7468, 0.736], ["Lu", 0.9423, 0.3793, 0.5577], ["Lu", 0.3247, 0.4667, 0.6486], ["Lu", 0.672, 0.0124, 0.8697], ["Lu", 0.478, 0.8432, 0.9142], ["O", 0.9497, 0.7768, 0.5858], ["Lu", 0.8498, 0.1298, 0.7656], ["Lu", 0.7888, 0.6241, 0.7278], ["O", 0.5376, 0.8308, 0.6145], ["O", 0.017, 0.8313, 0.873], ["O", 0.4418, 0.04, 0.5951], ["Lu", 0.3148, 0.5397, 0.7502], ["Lu", 0.4499, 0.6943, 0.639], ["Lu", 0.0181, 0.2318, 0.8306], ["O", 0.3056, 0.1775, 0.7664], ["Lu", 0.8126, 0.0114, 0.6731], ["Lu", 0.1613, 0.1535, 0.9127], ["Lu", 0.5525, 0.5147, 0.6987], ["O", 0.4671, 0.5211, 0.8424], ["O", 0.6206, 0.957, 0.9313], ["O", 0.751, 0.5419, 0.5789], ["Lu", 0.3726, 0.6586, 0.8472], ["O", 0.3961, 0.8587, 0.9722], ["O", 0.1156, 0.5761, 0.9004], ["O", 0.1115, 0.7463, 0.9513], ["O", 0.2048, 0.9987, 0.9348], ["O", 0.9808, 0.1239, 0.8829], ["O", 0.0717, 0.7895, 0.7758], ["O", 0.2806, 0.8836, 0.5761], ["Lu", 0.6234, 0.6442, 0.5532], ["Lu", 0.9438, 0.7034, 0.8016], ["O", 0.9505, 0.5892, 0.849], ["Lu", 0.4701, 0.971, 0.6532], ["O", 0.4617, 0.0895, 0.7022], ["Lu", 0.1296, 0.4888, 0.8431], ["O", 0.8065, 0.8746, 0.63], ["Lu", 0.8506, 0.9021, 0.5637], ["O", 0.521, 0.3483, 0.7157], ["O", 0.6484, 0.6274, 0.4884], ["O", 0.8052, 0.9339, 0.8925], ["O", 0.8468, 0.8935, 0.4954], ["O", 0.938, 0.5092, 0.5156], ["O", 0.4619, 0.7114, 0.5462], ["O", 0.1035, 0.9975, 0.6113], ["O", 0.4659, 0.9907, 0.5167], ["O", 0.9348, 0.1131, 0.7061], ["Lu", 0.2355, 0.8304, 0.7846], ["O", 0.0632, 0.2458, 0.953], ["O", 0.7813, 0.09, 0.8267], ["Lu", 0.9158, 0.2577, 0.6719], ["Lu", 0.6832, 0.7158, 0.848], ["Lu", 0.8229, 0.4945, 0.8807], ["Lu", 0.3024, 0.0574, 0.7203], ["O", 0.6872, 0.2042, 0.7521], ["O", 0.8211, 0.272, 0.5357], ["O", 0.5313, 0.086, 0.7881], ["O", 0.2512, 0.4057, 0.703], ["O", 0.6374, 0.9687, 0.6721], ["Lu", 0.7014, 0.2428, 0.8243], ["O", 0.4631, 0.9832, 0.873], ["O", 0.0755, 0.2869, 0.5553], ["O", 0.4788, 0.5836, 0.7591], ["O", 0.8396, 0.3944, 0.6986], ["O", 0.2854, 0.9869, 0.6592], ["Lu", 0.2861, 0.0861, 0.8207], ["O", 0.967, 0.916, 0.687], ["O", 0.7777, 0.7906, 0.7128], ["Lu", 0.589, 0.4973, 0.7969], ["O", 0.5458, 0.1893, 0.962], ["Lu", 0.0044, 0.9288, 0.7531], ["O", 0.0873, 0.3699, 0.7936], ["Lu", 0.5713, 0.4128, 0.5918], ["O", 0.3133, 0.214, 0.9234], ["O", 0.9701, 0.5307, 0.5989], ["O", 0.1818, 0.1679, 0.702], ["O", 0.7575, 0.1839, 0.6626], ["O", 0.5336, 0.4914, 0.532], ["O", 0.1631, 0.9384, 0.7236], ["O", 0.5323, 0.5782, 0.6062], ["Lu", 0.8158, 0.4884, 0.6365], ["Lu", 0.2395, 0.6324, 0.9371], ["O", 0.6039, 0.2472, 0.5799], ["O", 0.2059, 0.475, 0.9631], ["O", 0.4945, 0.3647, 0.9029], ["O", 0.1683, 0.1768, 0.8479], ["O", 0.6521, 0.4283, 0.651], ["O", 0.8375, 0.6386, 0.6636], ["O", 0.213, 0.9336, 0.8391], ["Lu", 0.1549, 0.2913, 0.6578], ["O", 0.6145, 0.1301, 0.4987], ["Lu", 0.3896, 0.5614, 0.5589], ["Lu", 0.9714, 0.6915, 0.9075], ["Lu", 0.9479, 0.4094, 0.7527], ["O", 0.3967, 0.5751, 0.6873], ["O", 0.7903, 0.7035, 0.8952], ["Lu", 0.7342, 0.8585, 0.7697], ["O", 0.887, 0.874, 0.7979], ["O", 0.243, 0.5881, 0.8103], ["O", 0.1223, 0.693, 0.547], ["Lu", 0.5458, 0.5393, 0.9017], ["Lu", 0.1379, 0.5905, 0.5981], ["O", 0.6436, 0.8781, 0.8299], ["O", 0.6813, 0.496, 0.7406], ["Lu", 0.0509, 0.4356, 0.9365], ["O", 0.8647, 0.3316, 0.6138], ["O", 0.1791, 0.4308, 0.62], ["O", 0.2808, 0.7241, 0.733], ["O", 0.3602, 0.2411, 0.5316], ["Lu", 0.4549, 0.1466, 0.8979], ["O", 0.339, 0.9644, 0.7734], ["O", 0.931, 0.579, 0.756], ["Lu", 0.2434, 0.332, 0.5672], ["O", 0.9147, 0.5392, 0.9343], ["O", 0.0422, 0.3311, 0.7088], ["O", 0.0097, 0.9568, 0.5381], ["O", 0.1167, 0.7501, 0.6381], ["Lu", 0.751, 0.8246, 0.9376], ["O", 0.2562, 0.2187, 0.6151], ["Lu", 0.0318, 0.1158, 0.5713], ["O", 0.5881, 0.7518, 0.9555], ["Lu", 0.3365, 0.3843, 0.9319], ["Lu", 0.9364, 0.7748, 0.6516], ["O", 0.0338, 0.1861, 0.6351], ["O", 0.7707, 0.001, 0.7371], ["O", 0.9092, 0.3574, 0.9716], ["O", 0.1847, 0.0991, 0.5395], ["Lu", 0.4939, 0.1499, 0.5482], ["O", 0.4002, 0.7748, 0.8019], ["O", 0.8998, 0.7891, 0.9619], ["O", 0.6148, 0.1767, 0.8764], ["Lu", 0.4383, 0.8726, 0.5601], ["Lu", 0.0803, 0.0483, 0.6733], ["Lu", 0.1994, 0.3013, 0.7497], ["O", 0.3997, 0.1992, 0.8418], ["O", 0.3025, 0.7575, 0.8954], ["Lu", 0.2317, 0.8226, 0.6812], ["Lu", 0.65, 0.2967, 0.9225], ["O", 0.3074, 0.616, 0.6141], ["O", 0.8744, 0.2876, 0.7908], ["O", 0.7576, 0.7504, 0.5442], ["Lu", 0.4686, 0.2443, 0.7652], ["O", 0.403, 0.8231, 0.6793], ["Lu", 0.6848, 0.3159, 0.7026], ["Lu", 0.6051, 0.0496, 0.7323], ["O", 0.3862, 0.5578, 0.9214], ["O", 0.7599, 0.6961, 0.7898], ["Lu", 0.9279, 0.9741, 0.8516]]}, "structure_after_r2scan": {"lattice_angstrom": [[12.697, 0.0, 0.0], [0.0, 12.697, 0.0], [0.0, 0.0, 32.945]], "sites_fractional": [["Ga", 0.9697, 0.9547, 0.4856], ["In", 0.2456, 0.177, 0.4936], ["Ga", 0.0081, 0.5181, 0.4686], ["In", 0.1705, 0.6187, 0.498], ["Ga", 0.5335, 0.0323, 0.4729], ["In", 0.7444, 0.2279, 0.4865], ["Ga", 0.5504, 0.5332, 0.4795], ["In", 0.7495, 0.7669, 0.4803], ["Sb", 0.1219, 0.3521, 0.4409], ["Sb", 0.3813, 0.1237, 0.429], ["Sb", 0.1221, 0.8574, 0.4405], ["Sb", 0.3797, 0.6274, 0.4418], ["Sb", 0.6268, 0.3714, 0.4358], ["Sb", 0.8922, 0.1198, 0.4368], ["Sb", 0.6142, 0.8779, 0.4299], ["Sb", 0.8802, 0.6407, 0.4281], ["Ga", 0.003, 0.2494, 0.3877], ["In", 0.2406, 0.9892, 0.3874], ["Ga", 0.0073, 0.7581, 0.3848], ["In", 0.25, 0.4938, 0.3917], ["Ga", 0.5009, 0.2568, 0.3862], ["In", 0.7555, 0.0034, 0.3866], ["Ga", 0.4906, 0.745, 0.3878], ["In", 0.7507, 0.5006, 0.386], ["Sb", 0.1164, 0.125, 0.3372], ["Sb", 0.3836, 0.375, 0.3372], ["Sb", 0.1164, 0.625, 0.3372], ["Sb", 0.3836, 0.875, 0.3372], ["Sb", 0.6164, 0.125, 0.3372], ["Sb", 0.8836, 0.375, 0.3372], ["Sb", 0.6164, 0.625, 0.3372], ["Sb", 0.8836, 0.875, 0.3372], ["Ga", 0.0, 0.0, 0.2891], ["In", 0.25, 0.25, 0.2891], ["Ga", 0.0, 0.5, 0.2891], ["In", 0.25, 0.75, 0.2891], ["Ga", 0.5, 0.0, 0.2891], ["In", 0.75, 0.25, 0.2891], ["Ga", 0.5, 0.5, 0.2891], ["In", 0.75, 0.75, 0.2891], ["Sb", 0.1164, 0.375, 0.2409], ["Sb", 0.3836, 0.125, 0.2409], ["Sb", 0.1164, 0.875, 0.2409], ["Sb", 0.3836, 0.625, 0.2409], ["Sb", 0.6164, 0.375, 0.2409], ["Sb", 0.8836, 0.125, 0.2409], ["Sb", 0.6164, 0.875, 0.2409], ["Sb", 0.8836, 0.625, 0.2409], ["Ga", 0.0, 0.25, 0.1927], ["In", 0.25, 0.0, 0.1927], ["Ga", 0.0, 0.75, 0.1927], ["In", 0.25, 0.5, 0.1927], ["Ga", 0.5, 0.25, 0.1927], ["In", 0.75, 0.0, 0.1927], ["Ga", 0.5, 0.75, 0.1927], ["In", 0.75, 0.5, 0.1927], ["Sb", 0.1164, 0.125, 0.1445], ["Sb", 0.3836, 0.375, 0.1445], ["Sb", 0.1164, 0.625, 0.1445], ["Sb", 0.3836, 0.875, 0.1445], ["Sb", 0.6164, 0.125, 0.1445], ["Sb", 0.8836, 0.375, 0.1445], ["Sb", 0.6164, 0.625, 0.1445], ["Sb", 0.8836, 0.875, 0.1445], ["Ga", 0.9937, 0.0089, 0.0948], ["In", 0.253, 0.2407, 0.0978], ["Ga", 0.9908, 0.5073, 0.0982], ["In", 0.2504, 0.7493, 0.0951], ["Ga", 0.4977, 0.0026, 0.0974], ["In", 0.7546, 0.2458, 0.0927], ["Ga", 0.5093, 0.4968, 0.0944], ["In", 0.7554, 0.7493, 0.0918], ["Sb", 0.1044, 0.3674, 0.0581], ["Sb", 0.3717, 0.1075, 0.0471], ["Sb", 0.1169, 0.8816, 0.0477], ["Sb", 0.3953, 0.6321, 0.0474], ["Sb", 0.6292, 0.3802, 0.0433], ["Sb", 0.8708, 0.1077, 0.0407], ["Sb", 0.6259, 0.9061, 0.0456], ["Sb", 0.8907, 0.6211, 0.0415], ["Ga", 0.9837, 0.2604, 0.0058], ["In", 0.2687, 0.9582, 0.9918], ["Ga", 0.0089, 0.766, 0.9957], ["In", 0.2731, 0.4622, 0.0215], ["Ga", 0.4782, 0.2571, 0.0102], ["In", 0.6493, 0.0619, 0.9774], ["Ga", 0.5018, 0.7812, 0.0027], ["In", 0.7883, 0.4816, 0.9829], ["O", 0.6824, 0.4593, 0.933], ["O", 0.2338, 0.5107, 0.543], ["Lu", 0.2636, 0.0634, 0.6003], ["O", 0.2439, 0.4062, 0.8743], ["O", 0.3801, 0.3565, 0.9953], ["O", 0.8508, 0.0714, 0.5948], ["Lu", 0.11, 0.8552, 0.5783], ["O", 0.5694, 0.6974, 0.6893], ["Lu", 0.8838, 0.6382, 0.5579], ["O", 0.9872, 0.0727, 0.7962], ["O", 0.4001, 0.4159, 0.5966], ["Lu", 0.4769, 0.9268, 0.812], ["Lu", 0.761, 0.214, 0.5971], ["O", 0.5566, 0.8843, 0.753], ["O", 0.9771, 0.3587, 0.8831], ["Lu", 0.8821, 0.2292, 0.9204], ["Lu", 0.6637, 0.8235, 0.666], ["O", 0.334, 0.3882, 0.7778], ["O", 0.6727, 0.5308, 0.8491], ["O", 0.7643, 0.3069, 0.8797], ["O", 0.7466, 0.1735, 0.9513], ["O", 0.5197, 0.6976, 0.8782], ["Lu", 0.1632, 0.8594, 0.8947], ["O", 0.5385, 0.3297, 0.8036], ["Lu", 0.3806, 0.356, 0.8411], ["Lu", 0.4496, 0.7523, 0.7372], ["Lu", 0.9426, 0.385, 0.5594], ["Lu", 0.3245, 0.4728, 0.6503], ["Lu", 0.6645, 0.0038, 0.87], ["Lu", 0.4718, 0.832, 0.916], ["O", 0.9449, 0.7844, 0.588], ["Lu", 0.8462, 0.1351, 0.7684], ["Lu", 0.7867, 0.6261, 0.7309], ["O", 0.5296, 0.8481, 0.6189], ["O", 0.0078, 0.8202, 0.8725], ["O", 0.4366, 0.0514, 0.5983], ["Lu", 0.3084, 0.5457, 0.7496], ["Lu", 0.4416, 0.7069, 0.6392], ["Lu", 0.0057, 0.2363, 0.834], ["O", 0.2931, 0.1864, 0.7698], ["Lu", 0.8074, 0.0236, 0.6739], ["Lu", 0.1462, 0.1456, 0.9156], ["Lu", 0.5518, 0.5295, 0.6954], ["O", 0.4556, 0.5112, 0.8435], ["O", 0.6098, 0.95, 0.9319], ["O", 0.748, 0.5505, 0.5809], ["Lu", 0.3667, 0.6552, 0.846], ["O", 0.3897, 0.8518, 0.974], ["O", 0.1023, 0.5687, 0.9024], ["O", 0.1039, 0.7386, 0.9533], ["O", 0.1926, 0.9889, 0.936], ["O", 0.9726, 0.1212, 0.8863], ["O", 0.0641, 0.7923, 0.7777], ["O", 0.2763, 0.8916, 0.5803], ["Lu", 0.6206, 0.6532, 0.5576], ["Lu", 0.9377, 0.7077, 0.8061], ["O", 0.9409, 0.5834, 0.8506], ["Lu", 0.4626, 0.9841, 0.657], ["O", 0.4546, 0.1094, 0.711], ["Lu", 0.124, 0.4932, 0.8437], ["O", 0.7973, 0.878, 0.6334], ["Lu", 0.8433, 0.9074, 0.5677], ["O", 0.5096, 0.3648, 0.7091], ["O", 0.6454, 0.6362, 0.4921], ["O", 0.801, 0.9377, 0.8959], ["O", 0.8406, 0.9, 0.4983], ["O", 0.9323, 0.5128, 0.5164], ["O", 0.4582, 0.7206, 0.5534], ["O", 0.0989, 0.0053, 0.6137], ["O", 0.4647, 0.9994, 0.5197], ["O", 0.9303, 0.12, 0.7081], ["Lu", 0.2266, 0.8367, 0.7852], ["O", 0.0517, 0.2433, 0.9548], ["O", 0.7791, 0.0868, 0.8292], ["Lu", 0.9143, 0.2659, 0.6748], ["Lu", 0.6758, 0.7036, 0.8498], ["Lu", 0.8172, 0.4744, 0.8798], ["Lu", 0.2931, 0.0638, 0.7247], ["O", 0.6756, 0.2094, 0.7527], ["O", 0.827, 0.2681, 0.5385], ["O", 0.5663, 0.073, 0.8027], ["O", 0.2484, 0.4108, 0.7042], ["O", 0.6292, 0.9857, 0.676], ["Lu", 0.6575, 0.2139, 0.823], ["O", 0.4469, 0.9694, 0.8768], ["O", 0.0755, 0.2924, 0.5573], ["O", 0.4713, 0.5895, 0.7614], ["O", 0.8358, 0.403, 0.7013], ["O", 0.2794, 0.9995, 0.6628], ["Lu", 0.269, 0.0905, 0.8233], ["O", 0.9625, 0.922, 0.6885], ["O", 0.7703, 0.7923, 0.7159], ["Lu", 0.5771, 0.4918, 0.797], ["O", 0.5297, 0.181, 0.9643], ["Lu", 0.9943, 0.9308, 0.755], ["O", 0.0804, 0.3739, 0.7971], ["Lu", 0.5699, 0.4203, 0.5935], ["O", 0.2981, 0.2051, 0.9284], ["O", 0.9668, 0.5382, 0.5993], ["O", 0.1752, 0.1756, 0.7045], ["O", 0.7544, 0.1963, 0.6652], ["O", 0.5322, 0.5016, 0.5348], ["O", 0.1587, 0.943, 0.728], ["O", 0.5304, 0.5847, 0.6119], ["Lu", 0.8164, 0.4953, 0.638], ["Lu", 0.23, 0.624, 0.9373], ["O", 0.6031, 0.2559, 0.5812], ["O", 0.1944, 0.4674, 0.9645], ["O", 0.4808, 0.3558, 0.9031], ["O", 0.1556, 0.1826, 0.8521], ["O", 0.6546, 0.4354, 0.6515], ["O", 0.8436, 0.6391, 0.6681], ["O", 0.1984, 0.9354, 0.8406], ["Lu", 0.1531, 0.2997, 0.6592], ["O", 0.6124, 0.1355, 0.5009], ["Lu", 0.3847, 0.5683, 0.5609], ["Lu", 0.9597, 0.6834, 0.9088], ["Lu", 0.944, 0.416, 0.7553], ["O", 0.3905, 0.5863, 0.6889], ["O", 0.7827, 0.7059, 0.8964], ["Lu", 0.7265, 0.8603, 0.773], ["O", 0.8796, 0.8758, 0.8003], ["O", 0.2344, 0.5896, 0.8104], ["O", 0.1199, 0.7012, 0.5495], ["Lu", 0.5334, 0.5279, 0.9028], ["Lu", 0.1331, 0.6006, 0.6017], ["O", 0.6343, 0.865, 0.8338], ["O", 0.6715, 0.4992, 0.7404], ["Lu", 0.0367, 0.429, 0.9378], ["O", 0.8658, 0.3391, 0.6157], ["O", 0.1767, 0.4401, 0.6218], ["O", 0.2719, 0.7304, 0.7341], ["O", 0.3558, 0.2462, 0.5332], ["Lu", 0.439, 0.1302, 0.903], ["O", 0.3352, 0.9737, 0.7779], ["O", 0.928, 0.5841, 0.7595], ["Lu", 0.2417, 0.3409, 0.5686], ["O", 0.8992, 0.5316, 0.9352], ["O", 0.0401, 0.3413, 0.711], ["O", 0.0009, 0.9668, 0.5411], ["O", 0.1113, 0.7561, 0.64], ["Lu", 0.7458, 0.8235, 0.939], ["O", 0.2555, 0.2286, 0.6171], ["Lu", 0.0258, 0.1244, 0.5744], ["O", 0.585, 0.7488, 0.9586], ["Lu", 0.3253, 0.3755, 0.933], ["Lu", 0.9297, 0.7801, 0.6542], ["O", 0.0316, 0.1943, 0.6375], ["O", 0.7666, 0.0049, 0.739], ["O", 0.8965, 0.3517, 0.9747], ["O", 0.1794, 0.1018, 0.5423], ["Lu", 0.4909, 0.1581, 0.5506], ["O", 0.3905, 0.7771, 0.8034], ["O", 0.8931, 0.7846, 0.9638], ["O", 0.5974, 0.1623, 0.8814], ["Lu", 0.4335, 0.884, 0.5637], ["Lu", 0.0746, 0.0559, 0.6756], ["Lu", 0.1863, 0.3087, 0.7511], ["O", 0.386, 0.1866, 0.8479], ["O", 0.2913, 0.7467, 0.8948], ["Lu", 0.2245, 0.8303, 0.6833], ["Lu", 0.6354, 0.2885, 0.9236], ["O", 0.3027, 0.6227, 0.6157], ["O", 0.8767, 0.2906, 0.7903], ["O", 0.7523, 0.7594, 0.5472], ["Lu", 0.4467, 0.267, 0.7533], ["O", 0.3948, 0.8345, 0.6818], ["Lu", 0.6815, 0.327, 0.7043], ["Lu", 0.6002, 0.0556, 0.7383], ["O", 0.3803, 0.5488, 0.9274], ["O", 0.7561, 0.6973, 0.792], ["Lu", 0.9204, 0.9753, 0.8533]]}, "definitions": "The barrier for holes is the channel's valence edge less the insulator's, and that for electrons is the insulator's conduction edge less the channel's. By our own rule, the glass's valence edge passes over one filled level for every 20 anions, which in oxides usually puts it 0.2 to 0.7 eV under the highest, and with nitrogen can put it further. Its conduction edge passes over up to as many empty levels that are spread over fewer than ten atoms.", "notes_on_the_results": {"caveats": ["The channel has next to no gap in this calculation, and any that the real one has would lower the barrier for electrons."]}, "run_times": ["r²SCAN and HSE06 on the channel's crystal in our DFT code (8 atoms): 296 s on 16 vCPUs (Intel Xeon).", "melt, quench and vibrations of the glass with PET-MAD, 6 runs (100 atoms): 776 to 1,995 s each on 4 vCPUs (AMD EPYC, Intel Xeon).", "r²SCAN relaxation of the glass in our DFT code, 6 runs (100 atoms): 135 to 831 s each on 16 vCPUs (AMD EPYC).", "levels of the glass in our DFT code, once with HSE06 and twice with dielectric-dependent PBE0, 6 runs (100 atoms): 531 to 915 s each on 16 vCPUs (AMD EPYC, Intel Xeon).", "melt and quench of the insulator on the channel with PET-MAD, 10 runs (260 atoms): 646 to 1,400 s each on 16 vCPUs (AMD EPYC, Intel Xeon).", "r²SCAN relaxation of the stack in our DFT code, 10 runs (260 atoms): 502 to 1,540 s each on 16 vCPUs (AMD EPYC, Intel Xeon)."]}